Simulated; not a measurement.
{"formula": "Cd2GeBr6", "space_group": "P-31m", "property": "spin–orbit splittings at the band edges", "method": {"name": "r²SCAN with spin–orbit coupling", "program": "dft", "known_error": "In our tests on 11 semiconductors with no atom heavier than tellurium, r²SCAN's split-off energies were typically 5% under the measured ones (in Carrier and Wei, arXiv:cond-mat/0403409), while its gaps are usually too narrow, and its spin splittings have had only one test against measurement (Sakano et al., arXiv:1205.3005)."}, "notes": ["The bands, and so the gap, were made self-consistent with spin–orbit coupling, with no atom moved.", "The crystal has an inversion, which with time reversal keeps every level twofold, so no band's spins are split.", "The remaining notes are on the crystal's structure and ground state.", "The gap of a halide in r²SCAN+rVV10 is typically 25 to 35% too narrow, by our tests."], "values": {"r²SCAN_gap_without_the_coupling_eV": 2.8, "r²SCAN_gap_with_the_coupling_eV": 2.78, "valence_top_at": "A", "conduction_bottom_at": "Γ", "valence_spin_splitting_meV": 0, "valence_spin_splitting_coefficient_α_eV_Å": 0, "conduction_spin_splitting_meV": 0, "conduction_spin_splitting_coefficient_α_eV_Å": 0}, "structure": {"cell": {"a": 6.908, "c": 6.3}, "sites": [["Cd", "2c", "1/3", "2/3", 0], ["Ge", "1a", 0, 0, 0], ["Br", "6k", 0.3368, 0, 0.251]], "relaxed_in": "r²SCAN+rVV10", "starting_structure": "a calculated one from the Alexandria database"}, "ground_state": {"method": "r²SCAN+rVV10", "program": "dft", "energy_above_hull_meV_per_atom": 10, "magnetic_order": "none"}, "notes_on_the_results": {"notes": ["Without the coupling, neither edge is a threefold level that lies clear of the other bands, so no split-off energy is given."]}, "run_times": {"this_property": ["r²SCAN single point, 2 runs (9 atoms): 8 s (4×4×4 k-mesh) and 14 s (150 k-points) on 4 vCPUs (Intel Xeon).", "r²SCAN single point with band energies, 2 runs (9 atoms, 4×4×4 k-mesh): 9 s (bands at 13 k-points) and 18 s (bands at 48 k-points) on 4 vCPUs (Intel Xeon).", "r²SCAN+SOC single point with band energies (9 atoms, 4×4×4 k-mesh, with a search for the band edges over many further k-points): 11 s on 16 vCPUs (Intel Xeon).", "Together these used 6.2 vCPU-minutes."]}}